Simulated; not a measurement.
{"formula": "Bi2(SeO4)(TeO3)2", "space_group": "C2/c", "property": "refractive index and optical absorption", "method": {"name": "r²SCAN by independent particles, moved to HSE06's gap, without excitons, local fields, phonons or spin–orbit coupling", "program": "dft", "known_error": "In our tests on 54 crystals with direct gaps over 1.2 eV, it missed the refractive index measured below the gap by 3% on average, while Abbe numbers were about a quarter too high, and absorption near the edge was often only half the measured."}, "notes": ["Local fields, which are strong in a molecule or a molecular ion, would lower the index most along its bonds, and can halve the birefringence. If p, d or f levels of Bi and Te form a band edge, spin–orbit coupling mixes them, which can brighten a weak or forbidden transition, though not one that parity forbids, and can shrink the spread between polarisations.", "The onsets share the error of HSE06's gap. In our tests on 56 compounds of Tl, Pb or Bi, HSE06 without spin–orbit coupling missed the measured gap by 0.5 eV on average, and was usually too wide.", "Coordinates of k are in the reciprocal axes of the conventional cell.", "The remaining notes are on the crystal's structure and ground state.", "With spin–orbit coupling a gap in r²SCAN is usually too narrow, so it needn't be nearer the real one than the gap without."], "caution": "Some of these results are doubtful; see the notes after them.", "values": {"refractive_index_at_long_wavelengths": 2.05, "electronic_permittivity": 4.2, "refractive_index_at_589_nm": 2.1, "refractive_index_at_589_nm_by_polarisation": {"at 7° from a": 2.05, "along b": 2.09, "nearly perpendicular to the ab plane": 2.17}, "birefringence_at_long_wavelengths": 0.11, "birefringence_at_589_nm": 0.122, "abbe_number": 28, "onset_of_direct_absorption_at_1_per_μm_eV": 4.98, "onset_above_band_gap_eV": 0.14, "onset_of_direct_absorption_at_10_per_μm_eV": 5.28, "direct_absorption_at_589_nm_per_μm": 0, "efficiency_of_an_ideal_solar_cell_0.5_μm_thick_by_direct_absorption_percent": 0.0}, "structure": {"cell": {"a": 16.073, "b": 7.671, "c": 8.178, "beta": 112.18}, "sites": [["Bi", "8f", 0.184, 0.1519, 0.1485], ["Te", "8f", 0.1165, 0.4293, 0.4641], ["Se", "4e", 0, 0.9019, 0.25], ["O", "8f", 0.0146, 0.2195, 0.9253], ["O", "8f", 0.0916, 0.0226, 0.309], ["O", "8f", 0.1302, 0.3753, 0.2495], ["O", "8f", 0.1954, 0.2711, 0.6201], ["O", "8f", 0.2012, 0.3857, 0.0039]], "relaxed_in": "r²SCAN", "starting_structure": "a measured one from the Crystallography Open Database"}, "ground_state": {"method": "r²SCAN", "program": "dft", "energy_above_hull_meV_per_atom": 21, "magnetic_order": "none"}, "notes_on_the_results": {"notes": ["Every transition is moved up by 0.93 eV, which makes the least direct gap 4.97 eV, as in HSE06. The band gap in HSE06 is 4.85 eV, and without phonons nothing is absorbed between the two.", "The transition across r²SCAN's least direct gap, at a point near k = (1, 0.34, 0), is weak: its Kane energy 2|p|²/m is 0.19 eV, as a mean over polarisations. The first transition at that point whose mean Kane energy is 1 eV or more lies 0.79 eV higher.", "Some polarisation reaches 1 per μm at 4.97 eV, and at 5.06 eV all of them do, a spread of 0.09 eV. The first polarisation lies along b and the last at 10° from a, 90° apart.", "Up to 12 eV, the mean ε₂, smoothed, has a peak of 5.8 at 6.7 eV.", "Spin–orbit coupling, which is left out, narrows the least direct gap by 0.39 eV, and may move the onsets by as much.", "The remaining notes are on the crystal's structure and ground state.", "The ground state's band edges weren't searched for again with spin–orbit coupling, so its gap with that may be too wide.", "Without spin–orbit coupling, a wide gap in r²SCAN of an oxide of Bi is typically within about 10% of the measured edge of absorption."]}, "run_times": {"this_property": ["HSE06 single point with band energies (30 atoms, 15 k-points, bands at 4 k-points): 47 s on 16 vCPUs (AMD EPYC).", "r²SCAN single point with independent-particle optics, 2 runs (30 atoms, 48 k-points): 22 s (1 k-point for the optics, 54 empty bands) and 4.6 min (97 empty bands) on 16 vCPUs (AMD EPYC).", "Together these used 91 vCPU-minutes."]}}